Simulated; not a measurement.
{"formula": "Na3Sr2UO6", "space_group": "C2/m", "property": "effective masses", "method": {"name": "r²SCAN+U without spin–orbit coupling or phonons, as the bare bands' conductivity masses, averaged over each edge's carriers at 300 K", "program": "The DFT code and BoltzTraP2 26.3.1"}, "notes": ["A carrier's mass is the harmonic mean over directions.", "The distance to the next band is the least at one k-point, among the states within 0.1 eV of the edge.", "A density-of-states mass is that of one band with both spins which would hold as many carriers.", "The moments are held in their order, which a real crystal may have lost at 300 K. Another order, even of nearly the same energy, can halve or double a heavy mass.", "Values are capped at 50 mₑ. A heavier mass is only rough, and the interpolation's noise can make it far too light.", "These masses can depend strongly on the U, and with the same U two codes differed by a quarter in one of our tests. Real carriers in such a crystal may hop as small polarons, which are left out.", "In reality an actinide's 5f bands are much changed by spin–orbit coupling and by correlation, which are left out, so the figures for any edge that is made of them are only a rough guide.", "Coordinates of k are in the reciprocal axes of the conventional cell.", "The remaining notes are on the crystal's structure and ground state.", "The ground state's moments on uranium are the spins alone, without the orbital moments that spin–orbit coupling brings. The real moments on uranium, and their order, may be quite different, or they may vanish.", "In our tests on UO₂, CeO₂ and CeF₃, the gap in r²SCAN+U was about 1 to 3 eV too narrow (against the measured gaps in Chen and Kaltsoyannis, J. Phys. Chem. C 126, 11426, 2022; Lukens et al., Chemical Science, 2023; and Itoh et al., Journal of Luminescence, 2009).", "With spin–orbit coupling a gap in r²SCAN+U is usually too narrow, so it needn't be nearer the real one than the gap without.", "r²SCAN+U can choose the wrong magnetic order, or give one to a crystal that really has none."], "caution": "Some of these results are doubtful; see the notes after them.", "values": {"electron_mass_mₑ": 4.0, "electron_masses_by_direction_mₑ": {"at 18° from the normal to the ab plane": 2.9, "at 18° from a": 4.7, "along b": 5.5}, "electron_density_of_states_mass_mₑ": 4.5, "effective_density_of_conduction_states_at_300_K_per_cm3": 2.4e+20, "conduction_bottom_at": "near k = (0, 0.67, 0)", "distance_to_the_next_conduction_band_of_its_spin_eV": 0.1, "distance_to_the_conduction_bottom_of_the_other_spin_eV": 0.23, "hole_mass_mₑ": "over 50", "hole_masses_by_direction_mₑ": {"at 9° from [10−1]": "over 50", "at 6° from [101]": "over 50", "along b": "over 50"}, "hole_density_of_states_mass_mₑ": 23, "effective_density_of_valence_states_at_300_K_per_cm3": 2.7e+21, "valence_top_at": "Γ", "distance_to_the_next_valence_band_of_its_spin_eV": 1.48, "distance_to_the_valence_top_of_the_other_spin_eV": 1.41}, "structure": {"cell": {"a": 6.168, "b": 10.756, "c": 5.896, "beta": 110.3}, "sites": [["Na", "2a", 0, 0, 0], ["Na", "4g", 0, 0.3455, 0], ["Sr", "4h", 0, 0.1677, 0.5], ["U", "2d", 0, 0.5, 0.5], ["O", "4i", 0.2763, 0, 0.7135], ["O", "8j", 0.2185, 0.3541, 0.7219]], "relaxed_in": "r²SCAN+U (U = 1 eV on uranium)", "starting_structure": "a calculated one from the Alexandria database"}, "ground_state": {"method": "r²SCAN+U", "program": "dft", "energy_above_hull_meV_per_atom": 0, "magnetic_order": "ferromagnetic", "kind_of_order_is_decided_in_this_method": false}, "notes_on_the_results": {"notes": ["The valence band comes within 0.02 eV of its top at a point near k = (0, 0.67, 0) too.", "Holes, whose edge lies at Γ: 180 mₑ at 9° from [10−1], 360 at 6° from [101] and 420 along b, with a harmonic mean of 280. Their band comes within 0.02 eV of that edge at a point near k = (0, 0.67, 0), where the gap counts as direct. Their density-of-states mass, that of one band with both spins which would hold as many carriers as all their valleys do, is 22.6 mₑ. At the edge's own wavevector, the next band of its spin lies 1.49 eV lower. Among the states within 0.1 eV of the edge, that vertical distance falls to about 1.48 eV. The other spin's edge lies about 1.41 eV lower.", "The remaining notes are on the crystal's structure and ground state.", "The magnetic order is undecided, since the lowest states are too close to rank with confidence.", "The gap depends on the order: in r²SCAN+U and on the same k-points, another state, with opposed spins and no net moment, has a gap that is 0.11 eV wider."], "on_the_method": {"known_error": "We have no test on magnets or on bands as narrow as its electrons' and holes', whose masses depend strongly on the functional and the U, and whose real carriers often hop as small polarons."}}, "run_times": {"this_property": ["r²SCAN+U single point with band energies, 6 runs (12 atoms, 240 k-points, spin-polarised): from 16 s (bands at 1 k-point) to 70 s (bands at 320 k-points) on 16 vCPUs, summing to 3.3 min.", "BoltzTraP2, band interpolation and Boltzmann transport (12 atoms, 11 bands, 433 irreducible k-points): 8 s on 4 vCPUs (AMD EPYC).", "Together these used 53 vCPU-minutes."]}}